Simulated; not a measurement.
{"formula": "K2Mo2O3(O2)4·4H2O", "space_group": "P-1", "property": "effective masses", "method": {"name": "r²SCAN without spin–orbit coupling or phonons, as the bare bands' conductivity masses, averaged over each edge's carriers at 300 K", "program": "The DFT code and BoltzTraP2 26.3.1"}, "notes": ["A carrier's mass is the harmonic mean over directions.", "The distance to the next band is the least at one k-point, among the states within 0.1 eV of the edge.", "A density-of-states mass gives the effective density of states at 300 K, and can lie under the conductivity mass where a band isn't parabolic.", "Values are capped at 50 mₑ. A heavier mass is only rough, and the interpolation's noise can make it far too light.", "Coordinates of k are in the reciprocal axes of the conventional cell.", "The remaining notes are on the crystal's structure and ground state.", "The gap in r²SCAN is typically 20 to 30% too narrow, by our tests."], "caution": "Some of these results are doubtful; see the notes after them.", "values": {"electron_mass_mₑ": 40, "electron_masses_by_direction_mₑ": {"at 10° from b": 20, "at 14° from [10−1]": "over 50", "at 25° from [101]": "over 50"}, "electron_density_of_states_mass_mₑ": 17, "effective_density_of_conduction_states_at_300_K_per_cm3": 1.8e+21, "conduction_bottom_at": "zone-boundary point k = (0.5, 0, 0)", "distance_to_the_next_conduction_band_eV": 0.0, "hole_mass_mₑ": "over 50", "hole_masses_by_direction_mₑ": {"at 4° from a": "over 50", "at 20° from c": "over 50", "at 16° from the normal to the ac plane": "over 50"}, "hole_density_of_states_mass_mₑ": 22, "effective_density_of_valence_states_at_300_K_per_cm3": 2.6e+21, "valence_top_at": "zone-boundary point k = (0.5, 0.5, 0.5)", "distance_to_the_next_valence_band_eV": 0.01}, "structure": {"cell": {"a": 6.277, "b": 9.724, "c": 11.197, "alpha": 77.85, "beta": 80.02, "gamma": 73.05}, "sites": [["K", "2i", 0.2182, 0.1185, 0.3657], ["K", "2i", 0.2508, 0.2365, 0.0059], ["Mo", "2i", 0.1496, 0.0286, 0.7714], ["Mo", "2i", 0.1931, 0.6056, 0.2104], ["O", "2i", 0.0116, 0.4926, 0.8293], ["O", "2i", 0.0335, 0.2165, 0.8239], ["O", "2i", 0.0545, 0.1206, 0.6104], ["O", "2i", 0.0619, 0.0498, 0.1654], ["O", "2i", 0.1558, 0.5726, 0.367], ["O", "2i", 0.1617, 0.6499, 0.6064], ["O", "2i", 0.2044, 0.9743, 0.6095], ["O", "2i", 0.217, 0.4145, 0.173], ["O", "2i", 0.2383, 0.6481, 0.9832], ["O", "2i", 0.3433, 0.9779, 0.902], ["O", "2i", 0.4086, 0.8664, 0.824], ["O", "2i", 0.4153, 0.7194, 0.171], ["O", "2i", 0.4322, 0.2881, 0.4503], ["O", "2i", 0.4533, 0.1317, 0.6769], ["O", "2i", 0.4804, 0.4369, 0.8204], ["H", "2i", 0.1462, 0.5745, 0.6775], ["H", "2i", 0.1425, 0.6156, 0.5347], ["H", "2i", 0.2984, 0.7264, 0.932], ["H", "2i", 0.3045, 0.5638, 0.9427], ["H", "2i", 0.3278, 0.3839, 0.4366], ["H", "2i", 0.4189, 0.6936, 0.5753], ["H", "2i", 0.4319, 0.1953, 0.5959], ["H", "2i", 0.4961, 0.1875, 0.7273]], "relaxed_in": "r²SCAN", "starting_structure": "a calculated one from the Materials Project"}, "ground_state": {"method": "r²SCAN", "program": "dft", "energy_above_hull_meV_per_atom": 109, "magnetic_order": "none"}, "notes_on_the_results": {"notes": ["The conduction band comes within 0.02 eV of its bottom at a point near k = (0.33, 0, −0.33) too.", "Electrons, whose edge lies at the zone-boundary point k = (0.5, 0, 0): 20.1 mₑ at 10° from b, 53 at 14° from [10−1] and 140 at 25° from [101], with a harmonic mean of 39.7. Their band comes within 0.02 eV of that edge at a point near k = (0.33, 0, −0.33), where the gap counts as direct. Their density-of-states mass, with all bands and valleys, is 17.0 mₑ. At the edge's own wavevector, the next band lies 0.03 eV higher. Among the states within 0.1 eV of the edge, that vertical distance falls to zero.", "The valence band comes within 0.02 eV of its top at a point near k = (0.33, 0, −0.33) too.", "Holes, whose edge lies at the zone-boundary point k = (0.5, 0.5, 0.5): 57 mₑ at 4° from a, 290 at 20° from c and 620 at 16° from the normal to the ac plane, with a harmonic mean of 130. Their band comes within 0.02 eV of that edge at a point near k = (0.33, 0, −0.33), where the gap counts as direct. Their density-of-states mass, with all bands and valleys, is 21.9 mₑ. At the edge's own wavevector, the next band lies 0.08 eV lower. Among the states within 0.1 eV of the edge, that vertical distance falls to about 0.01 eV.", "A check of the slopes at some points suggests that the interpolation makes the holes about 9% too heavy."], "on_the_method": {"known_error": "We have no test on bands as narrow as its electrons' and holes', whose masses depend strongly on the functional, and whose real carriers often hop as small polarons."}}, "run_times": {"this_property": ["r²SCAN single point with band energies, 5 runs (54 atoms, 18 k-points): from 10 s (bands at 2 k-points) to 2.1 min (bands at 320 k-points) on 16 vCPUs, summing to 4.4 min.", "BoltzTraP2, band interpolation and Boltzmann transport (54 atoms, 14 bands, 79 irreducible k-points): 5 s on 4 vCPUs (AMD EPYC).", "Together these used 70 vCPU-minutes."]}}